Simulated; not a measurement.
{"formula": "Sr3La3YTe8", "space_group": "R-3m", "property": "relaxed structure and formation energy", "method": {"name": "r²SCAN+rVV10", "program": "dft"}, "notes": ["A learned potential took the relaxation's first steps, and DFT finished it. No distortion of lower symmetry was looked for, except any that an order of spins or orbitals brings, so the crystal may be unstable against one.", "The values with spin–orbit coupling rest on a further run, with no atom moved. All the others leave it out.", "The hull is built from a list of measured and predicted phases of these elements, in the same method. Most of those were relaxed by a learned potential and then loosely by DFT, which in a few left the potential's cell as it was.", "In our tests the cohesive energies of 22 transition metals missed by 0.4 eV per atom on average, and a compound carries its elements' errors in proportion.", "The states at the Fermi level are averaged over about 0.1 eV.", "A label such as Te1 counts that element's sites, in the structure's order.", "Our list of phases has no other structure of this formula, so none was compared."], "values": {"formation_energy_eV_per_atom": -1.871, "energy_above_hull_meV_per_atom": 35, "cohesive_energy_eV_per_atom": 4.73, "band_gap_eV": 0.0, "states_at_fermi_level_per_eV_per_atom": 0.35, "unenhanced_sommerfeld_coefficient_mJ_per_K2_per_mol_of_atoms": 0.83, "density_g_per_cm3": 5.39, "volume_Å3_per_atom": 36.75, "magnetic_order": "none", "formation_energy_with_spin_orbit_eV_per_atom": -1.864, "band_gap_with_spin_orbit_eV": 0.0, "states_at_fermi_level_with_spin_orbit_per_eV_per_atom": 0.35, "dimensions_of_bonding": 3, "is_polar": false, "nearest_neighbours_Å": {"Y–Te": 3.14, "La–Te": 3.23, "Sr–Te": 3.27}, "neighbours": {"Sr": "6 Te (2 at 3.27 and 4 at 3.29 Å) [SrTe₆ octahedron, angles 85 to 95°]", "La": "6 Te (4 at 3.23 and 2 at 3.24 Å) [LaTe₆ octahedron, angles 87 to 93°]", "Y": "6 Te at 3.14 Å [YTe₆ octahedron]", "Te1": "3 La at 3.24 Å and 3 Sr at 3.27 Å", "Te2": "1 Y at 3.14 Å, 2 La at 3.23 Å and 2 Sr at 3.29 Å"}, "lowest_mixture_of_other_formulas": [{"formula": "SrLa5Te8", "space_group": "I-4", "share_of_atoms": 0.373, "formation_energy_eV_per_atom": -1.899, "structure_is_from": "Alexandria"}, {"formula": "SrTe", "space_group": "Fm-3m", "share_of_atoms": 0.347, "formation_energy_eV_per_atom": -2.04, "structure_is_from": "the Materials Project"}, {"formula": "Y5Te6", "space_group": "C2/m", "share_of_atoms": 0.147, "formation_energy_eV_per_atom": -1.663, "structure_is_from": "Alexandria"}, {"formula": "LaTe", "space_group": "Fm-3m", "share_of_atoms": 0.133, "formation_energy_eV_per_atom": -1.842, "structure_is_from": "the Materials Project"}], "energy_above_that_mixture_meV_per_atom": 35}, "structure": {"cell": {"a": 9.127, "c": 22.924}, "sites": [["Sr", "9d", 0.5, 0, 0.5], ["La", "9e", 0.5, 0, 0], ["Y", "3a", 0, 0, 0], ["Te", "6c", 0, 0, 0.2511], ["Te", "18h", 0.1622, 0.8378, 0.079]], "relaxed_in": "r²SCAN+rVV10", "before_relaxation": {"source": "a calculated one from the Alexandria database", "space_group": "R-3m", "cell": {"a": 9.172, "c": 23.113}, "sites": [["Sr", "9d", 0.5, 0, 0.5], ["La", "9e", 0.5, 0, 0], ["Y", "3a", 0, 0, 0], ["Te", "6c", 0, 0, 0.2517], ["Te", "18h", 0.1622, 0.8378, 0.0783]]}}, "notes_on_the_results": {"notes": ["Through its 6 Te, Sr shares edges with 4 Sr, 4 La and 2 Y, and corners with 6 La. Through its 6 Te, La shares edges with 4 Sr, 4 La and 2 Y, and corners with 6 Sr. Through its 6 Te, Y shares edges with 6 Sr and 6 La.", "The formation energy is relative to fcc Sr (ferromagnetic in r²SCAN+rVV10, unlike the real metal; the moments lower that metal by about 8 meV per Sr atom), double hcp La, hcp Y (ferromagnetic in r²SCAN+rVV10, unlike the real metal; the moments lower that metal by about 40 meV per Y atom) and trigonal Te.", "No lower state came from starting with parallel or opposed spins. The first, coarse run had moments, which died in the relaxation.", "Its Fermi level lies about 0.7 eV above a gap of about 1.4 eV, with 2 electrons between them for every 15 atoms."], "on_the_method": {"known_error": "On compounds with a large volume per atom in our tests, it missed measured formation enthalpies by 0.06 eV per atom and volumes by 1.7% on average. Its competing phases and elements may have used any of our builds. Put on one zero, their energies agreed within 0.13 meV per atom in nine of ten, but about one magnetic run in fifty ended in another state."}}, "run_times": {"relaxation_and_ground_state": ["The learned potential PET-MAD, first guess at the structure, which DFT may not use (15 atoms): 15 s on 4 vCPUs (AMD EPYC).", "r²SCAN+rVV10 single point, 2 runs (15 atoms): 16 s (4×4×4 k-mesh, light settings) and 20 s (16 k-points, spin-polarised) on 4 vCPUs (AMD EPYC).", "r²SCAN+rVV10 single point, 6 runs (spin-polarised, light settings): from 8 s (15 atoms, 4×4×4 k-mesh) to 49 s (30 atoms, 32 k-points) on 16 vCPUs (AMD EPYC), summing to 1.8 min.", "r²SCAN+rVV10 relaxation, 3 runs (15 atoms): from 23 s (6×6×6 k-mesh, 4 steps) to 90 s (4×4×4 k-mesh, spin-polarised, 6 steps) on 16 vCPUs, summing to 2.3 min.", "r²SCAN+rVV10 single point with band energies (15 atoms, 108 k-points, bands at 60 k-points): 21 s on 16 vCPUs (AMD EPYC).", "r²SCAN+rVV10 single point with density of states (15 atoms, 50 k-points, 400-point k-mesh for the density of states): 15 s on 16 vCPUs (AMD EPYC).", "r²SCAN+rVV10+SOC single point with density of states (15 atoms, 50 k-points, 400-point k-mesh for the density of states): 43 s on 16 vCPUs (AMD EPYC).", "Together these used 90 vCPU-minutes."]}}